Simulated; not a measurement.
{"formula": "Bi2Cu2InO4S2", "space_group": "I4/mmm", "property": "orbital make-up of the electronic states", "method": {"name": "r²SCAN+rVV10, with Löwdin's projections of the states", "program": "our DFT code", "known_error": "In our tests on 61 crystals, our DFT code and VASP agreed within 0.05 eV on a centre and 1 point on a share nine times in ten, but another choice of orbitals often changes a share by 10 to 60% of itself, and typically moves a centre by 0.1 eV, or by 0.3 for an early metal's d and 0.7 for a metal's p."}, "notes": ["Our DFT code projects the states on free atoms' orbitals, made orthogonal by Löwdin's method, and our own script averages over energy, so counts and shares are approximate.", "A shell's centre is the mean energy of the middle 80% of its filled states, over all its element's atoms, and its marks are the means around their 10% and 90% points. Its count includes its share of the bonds, so a formally empty shell has one too.", "What a shell has below the lowest energy that is counted, as in the 2s bands of N, O and F, is left out, so its count can be short.", "Energies are from the Fermi level, and states are counted down to −12 eV, or −17 for Bi 6s and In 5s. A shell may have gaps between its marks, so its centre is a mean and needn't be a level. Weight in a distant band can pull a mark far out, and the centre too.", "Densities of states are of both spins, and are converged to about 5%, except beside narrow peaks and in dips. Those at the Fermi level are averaged over about 0.1 eV, so beside a steep edge they take in its tail.", "The rest of the states lies in shells that aren't named, such as most elements' outer s, or in no orbital, as between the atoms. Most metals' empty p shells aren't projected on, so their neighbours' counts and shares take in part of that weight.", "These states are calculated without spin–orbit coupling, which would split Bi 6p and In 5p.", "The remaining notes are on the crystal's structure and ground state.", "r²SCAN binds monovalent Cu in oxides too weakly against divalent Cu and the metal, by about 0.1 eV for each Cu atom in our test against measurement. So it makes Cu₂O unstable against CuO and Cu, though the real one is stable."], "values": {"filled_shells": {"Bi 6s": {"electrons_per_atom": 1.7, "centre_eV": -9.33, "lower_mark_eV": -11.1, "upper_mark_eV": -2.5}, "Bi 6p": {"electrons_per_atom": 1.5, "centre_eV": -4.44, "lower_mark_eV": -6.1, "upper_mark_eV": -2.1}, "Cu 3d": {"electrons_per_atom": 9.6, "centre_eV": -2.45, "lower_mark_eV": -4.3, "upper_mark_eV": -0.8}, "In 5s": {"electrons_per_atom": 0.6, "centre_eV": -6.11, "lower_mark_eV": -7.7, "upper_mark_eV": -4.9}, "In 5p": {"electrons_per_atom": 0.7, "centre_eV": -4.54, "lower_mark_eV": -5.9, "upper_mark_eV": -2.8}, "O 2p": {"electrons_per_atom": 4.9, "centre_eV": -3.64, "lower_mark_eV": -6.6, "upper_mark_eV": -1.7}, "S 3p": {"electrons_per_atom": 4.9, "centre_eV": -3.53, "lower_mark_eV": -5.8, "upper_mark_eV": -0.5}}, "states_at_the_fermi_level_per_eV_per_atom": 0.23, "mean_states_per_eV_per_atom_in_ranges_from_the_fermi_level": {"−1.5 to 0 eV": 0.47, "−0.3 to 0 eV": 0.36, "0 to 0.3 eV": 0.28, "0 to 1.5 eV": 0.061}, "shares_at_the_fermi_level_percent": {"S 3p": 50, "Cu 3d": 40, "O 2p": 4, "Bi 6s": 2, "Bi 6p": 1, "the rest": 3}, "states_at_the_fermi_level_per_eV_per_atom_of_its_element": {"Bi 6s": 0.025, "Bi 6p": 0.018, "Cu 3d": 0.51, "In 5s": 0.0, "In 5p": 0.001, "O 2p": 0.023, "S 3p": 0.63}}, "structure": {"cell": {"a": 3.776, "c": 23.642}, "sites": [["Bi", "4e", 0, 0, 0.3958], ["Cu", "4d", 0, 0.5, 0.25], ["In", "2a", 0, 0, 0], ["O", "8g", 0, 0.5, 0.0557], ["S", "4e", 0, 0, 0.1922]], "relaxed_in": "r²SCAN+rVV10", "starting_structure": "a calculated one from the Alexandria database"}, "ground_state": {"method": "r²SCAN+rVV10", "program": "our DFT code", "energy_above_hull_meV_per_atom": 34, "magnetic_order": "none"}, "notes_on_the_results": {"notes": ["Within 1.5 eV of the Fermi level the density of states, per eV and atom and averaged over about 0.1 eV, is highest (0.66) at the lower end of that range. Unaveraged, it is under 0.002, as in a gap or a very light band, from about +0.34 to +1.49 eV.", "The remaining notes are on the crystal's structure and ground state.", "The ground state's Fermi level lies about 0.3 eV below a gap of about 1.1 eV, with 1 hole between them for every 11 atoms."]}, "run_times": {"this_property": ["Our DFT code, r²SCAN+rVV10 single point with density of states (11 atoms, 10×10×10 k-mesh, 18×18×18 k-mesh for the density of states): 40 s on 16 vCPUs (AMD EPYC)."]}}